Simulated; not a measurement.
{"formula": "AgAu2GaTe4", "space_group": "I-42m", "property": "Bader charges", "method": {"name": "r²SCAN+rVV10, with Bader's analysis of the density", "program": "our DFT code", "known_error": "In our tests on over 100 crystals, our DFT code's and VASP's mean charges of an element differed by 0.01 e in the median, and by about 0.3 e at most, in perchlorates, where our DFT code's match a calculation with all the electrons."}, "notes": ["A Bader charge is not an oxidation state: in a salt it's usually smaller, and in an alloy it also counts how the atoms share the space.", "Our own script averages the atoms' charges, and gives any maximum of the density on a bond between two like atoms of a non-metal or metalloid to those atoms.", "Electrons between the atoms, as in an electride, count as an atom's unless the density has a maximum there.", "The values leave out spin–orbit coupling."], "structure": {"cell": {"a": 6.175, "c": 12.471}, "sites": [["Ag", "2a", 0, 0, 0], ["Au", "4d", 0, 0.5, 0.25], ["Ga", "2b", 0, 0, 0.5], ["Te", "8i", 0.2436, 0.2436, 0.3758]], "relaxed_in": "r²SCAN+rVV10", "starting_structure": "a calculated one from the Alexandria database"}, "values": {"mean_charges_e": {"Ag": 0.11, "Au": -0.25, "Ga": 0.64, "Te": -0.06}, "mean_basin_volumes_Å3": {"Ag": 24.3, "Au": 28.4, "Ga": 18.6, "Te": 34.6}}, "ground_state": {"method": "r²SCAN+rVV10", "program": "our DFT code", "energy_above_hull_meV_per_atom": 101, "magnetic_order": "none"}, "run_times": {"this_property": ["Our DFT code, r²SCAN+rVV10 single point with Bader charges (8 atoms, 392 k-points): 41 s on 4 vCPUs (AMD EPYC)."]}}